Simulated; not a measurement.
{"formula": "AgPb2Cl6", "space_group": "P4_2/mnm", "property": "optical response and colour of a metal", "method": {"name": "r²SCAN+rVV10", "program": "dft", "known_error": "In our tests on 21 metals, its reflectance near 633 nm missed the measured one by 4 percentage points in the median, but by 19 to 28 in copper, TiN and AuAl₂, and in an earlier test by 38 in VN."}, "notes": ["The spectrum is that of independent particles, without local fields or spin–orbit coupling. The free electrons' damping isn't calculated, but taken as 0.1 eV. The transitions between bands are smeared by 0.1 eV, and their lifetimes, which would smooth peaks and dips, are left out.", "A reflectance is a flat surface's at normal incidence, and the colour is that of its mirror reflection in daylight. They and ε are means over polarisations. The film is free-standing and has that mean ε, and the sunlight is AM1.5G. The sphere is far smaller than the wavelength, and a value for a range is a mean over photon energy.", "The lowest plasmon is taken as the first energy at which ε₁ rises through zero with an ε₂ under 2, or under 5 if that zero is sharp. The strongest peak of energy loss can lie far higher."], "caution": "The crystal's structure or ground state is in some doubt; see the notes after the results.", "values": {"unscreened_plasma_energy_of_free_electrons_eV": 1.52, "least_unscreened_plasma_energy_over_polarisations_eV": 0.47, "polarisation_of_plasmon_and_onset": "across c", "lowest_plasmon_eV": 1.25, "interband_onset_eV": null, "width_of_clear_window_above_plasmon_eV": 0.68, "reflectance_percent": {"450 nm": 9, "550 nm": 9, "633 nm": 9, "650 nm": 9}, "permittivity_at_633_nm": {"ε1": 3.2, "ε2": 0.87}, "interband_ε2": {"0.5 eV": 7.4, "0.75 eV": 4.2, "1 eV": 2.1, "1.25 eV": 1.0, "1.5 eV": 1.0, "2 eV": 0.87, "3 eV": 0.63, "5 eV": 4.3}, "colour_CIELAB": {"L*": 37, "a*": -1, "b*": -1, "C*": 1}, "sunlight_absorbed_by_an_opaque_piece_percent": 81, "daylight_through_a_10_nm_film_percent": 89, "width_of_hyperbolic_range_eV": 0.28, "absorption_of_a_small_sphere_in_water_um2_per_um3": {"400 to 700 nm": 4.2, "700 to 1350 nm": 12}, "mean_interband_ε2_from_800_to_2500_nm": 2.8}, "structure": {"cell": {"a": 6.487, "c": 12.448}, "sites": [["Ag", "2a", 0, 0, 0], ["Pb", "4e", 0, 0, 0.3331], ["Cl", "4f", 0.2938, 0.2938, 0], ["Cl", "8j", 0.3048, 0.3048, 0.3488]], "relaxed_in": "r²SCAN+rVV10", "starting_structure": "a calculated one from the Alexandria database"}, "ground_state": {"method": "r²SCAN+rVV10", "program": "dft", "energy_above_hull_meV_per_atom": 86, "magnetic_order": "none"}, "notes_on_the_results": {"notes": ["The free electrons' plasma energy is 1.52 eV (1.8 across c and 0.5 along c). The plasmon is given for light polarised across c, where the crystal conducts best. With the transitions between bands, the lowest plasmon lies at 1.25 eV, where that polarisation's ε₁ rises through zero and ε₂, with the free electrons' part, is 0.48. By axis, the lowest plasmons are: 1.25 eV across c and none under 8 eV (a zero at 6.95 eV is too damped) along c.", "Up to 8 eV, the mean ε₂ of the transitions between bands has local peaks of 0.97 at 2.5 eV and 6.8 at 6.1 eV. For light polarised across c, the ε₂ of the transitions between bands is already over 1 at 0.3 eV, the lowest energy that is looked at, so no onset is given. But it falls under 1 higher up. Counting only energies below 5 eV, it stays there longest from 2.05 eV, and that stretch ends at 4.14 eV. It stays under 1 from the plasmon up to 1.93 eV, which is a clear window of 0.68 eV.", "At 633 nm, depending on the polarisation, it reflects 8% across c and 13% along c, a contrast of 5 points.", "Between 0.5 and 5 eV, a small sphere of it in water absorbs with its most prominent peak at 1.04 eV, where its cross-section for each volume is 46 μm² per μm³ and ε is −3.1 + 1.5i for the polarisation that absorbs most. The sphere's plasmon needs ε₁ near −3.5 and a small ε₂.", "From 0.52 eV to 0.80 eV the crystal is hyperbolic: ε₁ is negative for one polarisation and positive for another, and in both larger in size than ε₂. The loss matters least at 0.64 eV, where ε is −9.9 + 6.7i across c and 5.6 + 1.8i along c. Its lower end is set by the positive ε₁, and just beyond it ε is 2.6 + 2.8i along c. Its upper end is set by the positive ε₁, and just beyond it ε is 5.8 + 6.1i along c.", "The remaining notes are on the crystal's structure and ground state.", "In our runs, under 1% of the halogen-rich crystals that began from a measured structure were metals without moments. So the real crystal may distort, split its valences or take moments, and have a gap, though HSE06 seldom opened one in such a metal's own structure."]}, "run_times": {"this_property": ["r²SCAN+rVV10 single point with independent-particle optics (18 atoms, 128 k-points, 232 bands, k·p interpolation between the k-points): 1.9 min on 16 vCPUs (Intel Xeon)."]}}